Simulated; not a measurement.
{"property": "energy of a planar fault", "host": "MoSi2", "host_structure": "C11b", "fault": "stacking fault on (1 1 0), with a shift of 1/4[1 -1 1]", "condition": "+3% of normal strain", "series": ["The stacking fault on (1 1 0), with a shift of 1/4[1 -1 1] in C11b MoSi2, by normal strain"], "definition": "The energy is the excess over the perfect crystal, for each unit of the fault's area. The strain lies along the normal, with the plane's lattice held, and the crystal free to shear. Every functional's energy is at r²SCAN's constant normal stress, and counts the work done against that, which is most of the strain's effect, so their agreement on it says little.", "method": "r²SCAN, with plane waves and PAW, in a periodic cell of 33 atoms with no vacuum, and one fault in its 26 Å. Its structure was searched for in the unstrained neutral crystal. The learned potential PET-MAD relaxed 4 shaken starts, and 4 in cells doubled in the plane. r²SCAN relaxed the ideal structure, the potential's lowest and a shake of the best, with the atoms and the cell's third vector free. No atom was added or removed. The best was then shaken and relaxed again with the normal strain, so a quite different form that this favours would be missed. The plane waves faded out smoothly about a cutoff of 450 eV, with Gaussian smearing of 0.2 eV, and energies are taken to zero width. It was relaxed on 9×9×2 (generalised) k-points, and its energy is on 18×18×4 (generalised). The DFT code's search for lower electronic states ran on each final structure, on the coarser mesh, and included magnetic ones. PBEsol, RPBE and LDA repeated it as single points on r²SCAN's structures, at 300, 300 and 300 eV. The structures were scaled by 0.998 for PBEsol, 1.010 for RPBE and 0.993 for LDA, which brings the pure host to that functional's own volume. There is no spin–orbit coupling, and no vibration or temperature. Neighbours are listed out to 3.14 Å, or to 1.22 times the nearest one's distance if that is more.", "known_errors": "This method missed its check against measurements. On 15 faults in eight ordered metals the median error was 41% (57 mJ/m²), 13 were too high, seven of them twofold or more, and only 52 of 75 pairs were in the right order. Cells half as long again moved 14 faults' energies by 1.2 mJ/m² (0.5%) on average, and at most by 9 (2.5%). A search with about three times the starts changed none of 19 boundaries drawn at random. A metal's expansion is an estimate, corrected by the finer mesh's stress and a guessed stiffness, and can differ by 0.05 Å from its relaxed structure's. The effect of strain or of carriers hasn't been checked against measurements.", "fault_energy_mJ_per_m2": {"r2SCAN": 407, "PBEsol": 366, "RPBE": 362, "LDA": 371}, "agreement": "The methods agree on the sign. They span 45, or 12% of their mean size.", "at_the_fault_r2SCAN": {"energy_for_each_cell_of_the_plane_meV": 449.9, "area_of_that_cell_ang2": 17.7, "on_the_coarser_mesh_mJ_per_m2": 405, "expansion_along_the_normal_ang": -0.05, "nearest_inequivalent_atoms": [{"element": "Si", "height_ang": -3.47, "neighbours_ang": "1 Si at 2.569, 1 Mo at 2.600, 1 Mo at 2.606, 1 Mo at 2.625, 1 Si at 2.625, 1 Si at 2.637, 2 Mo at 2.655, 1 Si at 2.672, 1 Si at 2.690", "bader_charge_e": -0.1}, {"element": "Mo", "height_ang": -1.15, "neighbours_ang": "2 Si at 2.600, 2 Si at 2.608, 2 Si at 2.623, 2 Si at 2.643, 2 Si at 2.653", "bader_charge_e": 0.16}, {"element": "Si", "height_ang": -1.15, "neighbours_ang": "1 Si at 2.590, 1 Mo at 2.600, 1 Mo at 2.608, 2 Si at 2.620, 1 Mo at 2.623, 1 Si at 2.633, 1 Mo at 2.643, 1 Mo at 2.664, 1 Si at 2.672", "bader_charge_e": -0.09}, {"element": "Si", "height_ang": 1.14, "neighbours_ang": "1 Si at 2.590, 1 Mo at 2.600, 1 Mo at 2.608, 2 Si at 2.620, 1 Mo at 2.623, 1 Si at 2.633, 1 Mo at 2.643, 1 Mo at 2.664, 1 Si at 2.672", "bader_charge_e": -0.09}, {"element": "Mo", "height_ang": 3.46, "neighbours_ang": "2 Si at 2.600, 2 Si at 2.606, 2 Si at 2.625, 4 Si at 2.665", "bader_charge_e": 0.19}]}, "perfect_crystal_r2SCAN": {"space_group": "I4/mmm (139)", "unstrained_cell_to_which_the_indices_refer": {"a_ang": 3.202, "b_ang": 3.202, "c_ang": 7.818, "alpha": 90.0, "beta": 90.0, "gamma": 90.0}, "bulk_modulus_at_fixed_shape_and_sites_GPa": 222, "stress_xx_yy_zz_GPa_tension_positive": [2.2, 1.9, 12.5], "atoms": [{"element": "Mo", "neighbours_ang": "4 Si at 2.603, 2 Si at 2.624, 4 Si at 2.663", "bader_charge_e": 0.19}, {"element": "Si", "neighbours_ang": "1 Si at 2.570, 2 Mo at 2.603, 1 Mo at 2.624, 2 Si at 2.630, 2 Mo at 2.663, 2 Si at 2.689", "bader_charge_e": -0.09}]}, "structure_r2SCAN": {"space_group": "C2/m (12)", "cell_ang": [[4.517, 0.0, 0.0], [2.248, 3.918, 0.0], [-2.259, 0.0, 25.594]], "atoms_ang": ["Mo 3.385 1.961 1.207", "Si 1.114 0.646 1.206", "Si 5.656 3.276 1.206", "Mo 0.002 0.002 3.539", "Si 4.496 2.605 3.538", "Si 2.273 1.317 3.538", "Mo 3.385 1.961 5.874", "Si 1.112 0.645 5.869", "Si 5.657 3.277 5.869", "Mo 0.002 0.002 8.206", "Si 4.494 2.608 8.200", "Si 2.275 1.315 8.200", "Mo 3.385 1.961 10.522", "Si 1.139 0.650 10.526", "Si 1.112 3.272 10.526", "Mo 1.126 1.961 12.821", "Si 3.398 0.650 12.817", "Si 3.371 3.272 12.817", "Mo 2.261 0.002 15.137", "Si 2.236 2.608 15.143", "Si 0.016 1.315 15.143", "Mo 1.126 1.961 17.468", "Si -1.147 0.645 17.474", "Si 3.399 3.277 17.474", "Mo 2.261 0.002 19.803", "Si 2.237 2.605 19.805", "Si 0.015 1.317 19.805", "Mo 1.126 1.961 22.136", "Si -1.145 0.646 22.137", "Si 3.397 3.276 22.137", "Mo 2.261 0.002 24.468", "Si 2.238 2.605 24.468", "Si 0.014 1.317 24.468"]}, "run_times": ["r²SCAN relaxation of the perfect crystal, in the DFT code (3 atoms): 56 s on 8 vCPUs (AMD EPYC).", "a search of a boundary's structures on the learned potential PET-MAD (33 atoms): 34 s on 16 vCPUs (Intel Xeon).", "r²SCAN relaxation of a fault, with single points of it and of the perfect crystal, in the DFT code (33 atoms): 749 s on 16 vCPUs (AMD EPYC).", "r²SCAN relaxation of a fault under its strain or carriers, with single points of it and of the perfect crystal, in the DFT code (33 atoms): 676 s on 16 vCPUs (AMD EPYC).", "PBEsol search for the perfect crystal's volume, in the DFT code (3 atoms): 12 s on 8 vCPUs (AMD EPYC).", "PBEsol single points on r²SCAN's structures, in the DFT code (33 atoms): 195 s on 16 vCPUs (Intel Xeon).", "RPBE search for the perfect crystal's volume, in the DFT code (3 atoms): 15 s on 8 vCPUs (AMD EPYC).", "RPBE single points on r²SCAN's structures, in the DFT code (33 atoms): 189 s on 16 vCPUs (Intel Xeon).", "LDA search for the perfect crystal's volume, in the DFT code (3 atoms): 12 s on 8 vCPUs (AMD EPYC).", "LDA single points on r²SCAN's structures, in the DFT code (33 atoms): 230 s on 16 vCPUs (Intel Xeon)."]}